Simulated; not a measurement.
{"formula": "CoMn3N4", "space_group": "I-42m", "property": "magnetic moments under pressure", "method": {"name": "r²SCAN, from cells of slightly less and more volume with the shape and atoms relaxed, at 0 K", "program": "dft", "known_error": "In our tests of r²SCAN on three strongly magnetic metals, the net moment's fall with pressure was within 12% of the measured one in two of them, but three times too small in YFe₂, and in 29 crystals whose d ln m/d ln V was 1 or more, another meta-GGA found no magnetic order in half, and typically differed by a factor of two in the rest."}, "notes": ["r²SCAN can give V, Cr or Mn moments that are too large, or that the real metal lacks, and may then make it far too soft. In one test, on ten metals in which a third or more of the atoms were of those elements and had at least 1 μB, three bulk moduli were 24 to 43% below the measured ones, and the rest within 18%.", "The remaining notes are on the crystal's structure and ground state.", "r²SCAN can give a metal moments that are too large, or that the real one lacks, and can choose the wrong order.", "r²SCAN's large moments on Mn made several metals' volumes over 5% too large in our tests.", "r²SCAN puts the magnetic metals Cr, Fe and Co too low in energy beside many of their compounds, so this crystal's energy above the hull may be too high."], "structure": {"cell": {"a": 4.422, "c": 8.905}, "sites": [["Co", "2a", 0, 0, 0], ["Mn", "2b", 0, 0, 0.5], ["Mn", "4d", 0, 0.5, 0.25], ["N", "8i", 0.2526, 0.2526, 0.377]], "relaxed_in": "r²SCAN", "starting_structure": "a calculated one from the Alexandria database"}, "values": {"log_moment_slope_with_log_volume": 1.08, "hydrostatic_bulk_modulus_GPa": 161}, "ground_state": {"method": "r²SCAN", "program": "dft", "energy_above_hull_meV_per_atom": 93, "magnetic_order": "ferrimagnetic"}, "notes_on_the_results": {"notes": ["With 2% less and more volume (steps of 0.02 in ln V), and the shape and atoms relaxed, in the same magnetic order, the pressure changes by +3.29 and −3.14 GPa, which is a bulk modulus of 161 GPa. Each 1% of volume changes a by 0.35% and c by 0.31%.", "The integral of the spin density's size, which is 1.71 μB per atom, changes by −2.26% when squeezed and by +2.07% when stretched, so d ln m/d ln V is 1.08. The net moment changes by −0.027 and +0.007 μB per formula unit."]}, "run_times": {"this_property": ["r²SCAN relaxation in a fixed cell, 5 runs (8 atoms, 1,024 k-points, spin-polarised): from 16 s (1 step) to 25 s (3 steps) on 16 vCPUs (AMD EPYC), summing to 98 s."]}}